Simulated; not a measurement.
{"formula": "Ti3Pd2Zn", "space_group": "P4mm", "property": "magnetic moments under pressure", "method": {"name": "r²SCAN, from cells of slightly less and more volume with the shape and atoms relaxed, at 0 K", "program": "dft", "known_error": "In our tests of r²SCAN on three strongly magnetic metals, the net moment's fall with pressure was within 12% of the measured one in two of them, but three times too small in YFe₂, and in 29 crystals whose d ln m/d ln V was 1 or more, another meta-GGA found no magnetic order in half, and typically differed by a factor of two in the rest."}, "notes": ["The remaining notes are on the crystal's structure and ground state.", "r²SCAN can give a metal moments that are too large, or that the real one lacks, and can choose the wrong order."], "caution": "The crystal's structure or ground state is in some doubt; see the notes after the results.", "values": {"log_moment_slope_with_log_volume": 1.66, "hydrostatic_bulk_modulus_GPa": 145}, "structure": {"cell": {"a": 3.093, "c": 9.721}, "sites": [["Ti", "1a", 0, 0, 0], ["Ti", "1a", 0, 0, 0.3423], ["Ti", "1b", 0.5, 0.5, 0.5214], ["Pd", "1a", 0, 0, 0.6809], ["Pd", "1b", 0.5, 0.5, 0.1776], ["Zn", "1b", 0.5, 0.5, 0.8324]], "relaxed_in": "r²SCAN", "starting_structure": "a calculated one from the Open Quantum Materials Database"}, "ground_state": {"method": "r²SCAN", "program": "dft", "energy_above_hull_meV_per_atom": 30, "magnetic_order": "ferromagnetic", "kind_of_order_is_decided_in_this_method": false}, "notes_on_the_results": {"notes": ["With 2% less and more volume (steps of 0.02 in ln V), and the shape and atoms relaxed, in the same magnetic order, the pressure changes by +3.04 and −2.78 GPa, which is a bulk modulus of 145 GPa. Each 1% of volume changes a by 0.28% and c by 0.45%.", "The integral of the spin density's size, which is 0.19 μB per atom, changes by −3.28% when squeezed and by +3.36% when stretched, so d ln m/d ln V is 1.66. The net moment changes by −0.033 and +0.034 μB per formula unit.", "The remaining notes are on the crystal's structure and ground state.", "The magnetic order is undecided, since the lowest states are too close to rank with confidence."]}, "run_times": {"this_property": ["r²SCAN relaxation in a fixed cell, 7 runs (6 atoms, 968 k-points, spin-polarised): from 19 s (3 steps) to 25 s (4 steps) on 16 vCPUs (AMD EPYC), summing to 2.4 min."]}}